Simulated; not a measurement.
{"stack_from_the_bottom_up": "Mo(110) | about 7.5 C atoms per nm² | Cu(111)", "subject": "The electrical resistance and the adhesion of a join that holds foreign atoms, such as an etch, a precursor or the air leaves, as at the floor of a via in a chip's wiring.", "series": ["Mo(110) | about 7.5 C atoms per nm² | another conductor (what changes is that conductor, and with it the match of the lattices)", "Cu(111) | about 7.5 C atoms per nm² | another conductor (what changes is that conductor, and with it the match of the lattices)", "About 7.5 foreign atoms per nm² between Mo(110) and Cu(111) (what changes is their element)"], "method": {"structure": "Plane-wave PAW r²SCAN in our DFT code, at 0 K, with a smooth cutoff centred on 450 eV and no spin–orbit coupling. The slab has 130 atoms and 77 Å², with vacuum beyond it and a dipole correction. Its crystals share one plane lattice, at which each bulk was relaxed along the normal. Each lead's outer planes keep that bulk's spacing, and the upper ones move as one block. The rest was relaxed with 12 k-points in the plane and 0.2 eV of Gaussian smearing, without spin.", "search": "The learned potentials PET-MAD-XS and PET-MAD proposed forms, in 2,700 relaxations and short anneals. Those varied each crystal's translation and twin, the foreign atoms' places, and the number of each lead's atoms at its face (by whole formula units), which come from or go to its bulk. The first, independent searches ended 0.03, 0.08, 0.09 and 0.14 J/m² over PET-MAD's lowest, and others went on from their forms, so a lower one may well exist. r²SCAN relaxed 12 forms, and the lowest that kept both leads' crystals whole is given. The faces, their orientation and the repeat were chosen, and the foreign atoms were kept at the join and from forming a gas's molecules, so their loss wasn't tried.", "resistance": "Landauer transmission at zero bias between two semi-infinite perfect crystals, from plane-wave PAW DFT in our DFT code, in r²SCAN, PBEsol and LAK (the meta-GGA of Lebeda, Aschebrock and Kümmel), all on one structure. The junction's potential comes from a slab of 255 atoms, with about 15 Å or more of each crystal, k-points that span 38 Å or more, a Gaussian smearing of 0.1 eV and no search for lower electronic states. Each crystal's potential comes from a bulk run of its own. The plane waves fade out smoothly around 450 eV in r²SCAN, 390 eV in PBEsol and 570 eV in LAK. The conductance per area, G, is averaged over the electrons' energies at 300 K, with the atoms at rest, and is summed over 58 inequivalent k-points in r²SCAN, on a fixed mesh of 14×8. With G₁ and G₂ the perfect crystals' ballistic conductances, the specific resistance is 1/G − (1/G₁ + 1/G₂)/2, a formula that takes the arriving electrons' directions to be randomised. 1 fΩ m² is 10⁻¹⁵ Ω m².", "adhesion": "The work of separation is the least that was found for a cut at the join, with the foreign atoms free to take any place on either face, so a fast crack may need more. The leads' atoms only relax after each such move, though that can rebuild a face. None comes from or goes to the bulk on parting, so the faces keep any vacancies of the join. The potentials relaxed 820 partings, and r²SCAN their best 3. Those came from two independent searches, whose works differed by 0.01 J/m² (0.4%). They tried other places for the foreign atoms only in cuts that ran among them or within about a plane of the nearest, though then from any depth, and only relaxed the other cuts. Each half keeps the stack's plane lattice, and was shaken and relaxed by r²SCAN, with no other search for reconstructions. The energies are single points with 22 k-points and 0.15 eV of smearing, extrapolated to none, each with a search for lower electronic states, which tries other magnetic orders in r²SCAN only. PBEsol and RPBE use r²SCAN's structures, scaled evenly to their own mean volume of the two leads."}, "checks_and_errors": {"resistance": "This method missed its lab check. On sharp joins of 27 pairs of elemental metals, the main method differed from the resistances measured in cold, mostly sputtered multilayers by a factor of 1.8 on average, with 16 too high, and several off by over threefold. A magnet counted by a quarter of the sum of its two spins' resistances. Without the 4 pairs that mix most in those samples the mean factor was 1.6. Where two pairs' measurements differ by over 75%, it ordered them rightly 83% of the time. Through a layer of h-BN it was many orders of magnitude under the one measurement, whose transferred sheet may not have been in clean contact. We found no usable measurement for a conducting liner, a residue or a compound's join. As a second code, SIESTA with TBtrans repeated 88 of our smaller junctions in PBEsol, on the same structures and by the same formula. Of those, 53 had a liner or residue, and 81 were drawn at random. It gave no result on 2 more. It hadn't finished 2 more. Our DFT code's whole resistance differed from SIESTA's by a median 1.9%, and by at most 17%.", "adhesion": "Works of adhesion missed our lab check, on 12 similar pairs, nearly all with Cu. Clean cells at 0 K differed from the measurements, most of which were made hot, by 99% of their size on average (10 too high).", "our_tests_of_these_stacks": "In 12 stacks, longer leads with refined k-points moved the resistance by under 4%, but by 9% through graphene. In eight, denser k-points moved the work by under 1%. The structure is far less sure. Nearly tied forms have differed twofold in resistance. In ten such joins a repeat of 1.6 to 2 times the area, with nearly the same amount, changed the resistance by a median 11% and by up to 33%. It changed the work by a median 11% and by up to 43%, except that the weakest join's doubled. Those changes include any misses of the searches. In 12 drawn at random, a search of twice the effort from another seed ended over 0.01 J/m² lower twice and higher twice, by up to 0.09 J/m² (about 4% of a typical work). ", "limits": "A join with foreign atoms is in the lowest form that was found with the conductors' faces free to rearrange, and not as a process would leave it. Leads of one conductor are aligned or twinned, so their clean join has no ordinary grain boundary and little or no resistance, whereas two conductors' has its own. The repeat is too small for wide islands. Semilocal functionals can make an oxide or a halide conduct too well."}, "layers_in_r²SCAN": {"lower Mo": {"crystal": "bcc", "surface_cells": 11, "principal_strains_in_the_plane_percent": [1.7, -1.5], "strain_along_the_normal_percent": 0.0}, "C": {"atoms": {"C": 6}, "atoms_per_nm2": 7.8, "range_of_their_heights_A": 1.89}, "upper Cu": {"crystal": "fcc", "surface_cells": 14, "principal_strains_in_the_plane_percent": [1.5, -1.7], "strain_along_the_normal_percent": 0.0, "least_angle_between_its_closest_rows_and_those_of_the_crystal_below_deg": 4}, "atoms_added_to_the_lower_and_the_upper_lead's_perfect_face": [-1, 0]}, "resistance": {"by_method": {"r²SCAN": {"specific_resistance_fOhm_m2": 1.2, "conductance_per_fOhm_m2": 0.4799, "perfect_crystal's_ballistic_conductance_per_fOhm_m2": {"lower Mo": 1.15, "upper Cu": 1.12}, "percent_of_channels_reflected": {"lower Mo": 58.4, "upper Cu": 57.0}, "percent_that_must_reflect_for_want_of_a_channel_at_the_same_wavevector_of_this_cell": {"lower Mo": 8.0, "upper Cu": 5.0}, "change_in_the_resistance_on_every_other_k_point_percent": -0.1}, "PBEsol": {"specific_resistance_fOhm_m2": 1.16, "conductance_per_fOhm_m2": 0.4936, "perfect_crystal's_ballistic_conductance_per_fOhm_m2": {"lower Mo": 1.2, "upper Cu": 1.11}, "percent_of_channels_reflected": {"lower Mo": 58.7, "upper Cu": 55.7}, "percent_that_must_reflect_for_want_of_a_channel_at_the_same_wavevector_of_this_cell": {"lower Mo": 10.0, "upper Cu": 3.0}, "change_in_the_resistance_on_every_other_k_point_percent": 0.4}, "LAK": {"specific_resistance_fOhm_m2": 1.25, "conductance_per_fOhm_m2": 0.4647, "perfect_crystal's_ballistic_conductance_per_fOhm_m2": {"lower Mo": 1.1, "upper Cu": 1.12}, "percent_of_channels_reflected": {"lower Mo": 57.8, "upper Cu": 58.4}, "percent_that_must_reflect_for_want_of_a_channel_at_the_same_wavevector_of_this_cell": {"lower Mo": 5.0, "upper Cu": 7.0}, "change_in_the_resistance_on_every_other_k_point_percent": -0.9}}, "range_across_methods_as_percent_of_their_mean": 7.6, "what_it_adds_to_a_via_of_10_by_10_nm_in_r²SCAN_ohm": 12.0}, "adhesion": {"the weakest cut": {"work_of_separation_J_m2": {"r²SCAN": 2.85, "PBEsol": 3.16, "RPBE": 2.13}, "C_atoms_on_each_half": {"lower": 6, "upper": 0}, "outer_layers_of_each_relaxed_half_ending_at_its_face": {"lower": "11 Mo / 2 C / 10 Mo + 4 C (over 0.7 Å)", "upper": "14 Cu / 14 Cu / 14 Cu"}, "work_functions_of_the_parted_faces_in_r²SCAN_eV": {"lower half": 4.68, "upper half": 4.85}}}, "other_low_forms": [{"r²SCAN_energy_over_the_given_form_J_m2": 0.005, "atoms_added_to_the_lower_and_the_upper_lead's_perfect_face": [0, 0], "r²SCAN_specific_resistance_fOhm_m2": 1.41}, {"r²SCAN_energy_over_the_given_form_J_m2": 0.021, "atoms_added_to_the_lower_and_the_upper_lead's_perfect_face": [0, 0], "r²SCAN_specific_resistance_fOhm_m2": 1.44}], "with_copper_for_comparison": {"Cu(111) | about 7.5 C atoms per nm² | Cu(111)": {"specific_resistance_fOhm_m2": {"r²SCAN": 0.567, "PBEsol": 0.557, "LAK": 0.581}, "work_of_separation_J_m2": {"r²SCAN": 2.4, "PBEsol": 2.69, "RPBE": 1.56}}}, "bonds_and_charges_in_r²SCAN": {"C": {"its_atoms": {"C": {"atoms": 6, "mean_bader_charge_e": -1.47}}, "their_neighbours": {"C-C": {"shortest_A": 2.71}, "C-Cu": {"shortest_A": 2.07, "within_2.5_A": {"for_each_atom": 0.7, "mean_A": 2.22}}, "C-Mo": {"shortest_A": 1.99, "within_2.65_A": {"for_each_atom": 5.5, "mean_A": 2.13}}}, "the_leads'_atoms_within_its_range_of_heights": {"Mo": {"atoms": 10, "mean_bader_charge_e": 0.66}}, "the_leads'_atoms_that_it_touches_beyond_that_range": {"Mo": {"atoms": 11, "mean_bader_charge_e": 0.29}, "Cu": {"atoms": 4, "mean_bader_charge_e": 0.05}}}, "the leads' deeper relaxed planes": {"lower Mo": {"Mo": {"atoms": 11, "mean_bader_charge_e": 0.02}}, "upper Cu": {"Cu": {"atoms": 28, "mean_bader_charge_e": 0.0}}}, "net_bader_charge_e_per_nm2": {"C": -11.4}}, "notes": ["From the bottom up, the repeat's layers of atoms around the C are 11 Mo / 11 Mo / 4 C / 10 Mo + 1 C / 1 C / 14 Cu / 14 Cu, with 2.2, 1.4, 1.0, 0.8, 1.5 and 2.1 Å between their mean heights. The plane there that the fewest bonds between the leads' atoms cross has 63% as many as in the lower crystal, counting a bond as fading from 2.77 to 3.09 Å."], "structure": {"about": "The relaxed slab. Its first 22 atoms and its next 28 are perfect crystal, which the lower and the upper lead continue.", "cell_A": [[6.7782, 0.0, 0.0], [-0.1807, 11.4156, 0.0], [0.0, 0.0, 33.0]], "atoms_A": [["Mo", 1.15, 5.189, 8.729], ["Mo", 3.631, 4.151, 8.729], ["Mo", 6.113, 3.113, 8.729], ["Mo", 1.816, 2.076, 8.729], ["Mo", 4.297, 1.038, 8.729], ["Mo", 0.0, 0.0, 8.729], ["Mo", 2.301, 10.378, 8.729], ["Mo", 4.782, 9.34, 8.729], ["Mo", 0.485, 8.302, 8.729], ["Mo", 2.966, 7.264, 8.729], ["Mo", 5.447, 6.227, 8.729], ["Mo", 1.483, 3.632, 6.5], ["Mo", 3.964, 2.594, 6.5], ["Mo", 6.445, 1.557, 6.5], ["Mo", 2.148, 0.519, 6.5], ["Mo", 4.449, 10.897, 6.5], ["Mo", 0.152, 9.859, 6.5], ["Mo", 2.633, 8.821, 6.5], ["Mo", 5.114, 7.783, 6.5], ["Mo", 0.818, 6.746, 6.5], ["Mo", 3.299, 5.708, 6.5], ["Mo", 5.78, 4.67, 6.5], ["Cu", 5.875, 9.853, 24.116], ["Cu", 3.442, 10.668, 24.116], ["Cu", 1.189, 0.068, 24.116], ["Cu", 5.533, 0.883, 24.116], ["Cu", 3.099, 1.699, 24.116], ["Cu", 0.666, 2.514, 24.116], ["Cu", 5.01, 3.329, 24.116], ["Cu", 2.577, 4.145, 24.116], ["Cu", 0.143, 4.96, 24.116], ["Cu", 4.487, 5.776, 24.116], ["Cu", 2.054, 6.591, 24.116], ["Cu", 6.398, 7.406, 24.116], ["Cu", 3.964, 8.222, 24.116], ["Cu", 1.531, 9.037, 24.116], ["Cu", 0.528, 10.087, 26.181], ["Cu", 4.872, 10.902, 26.181], ["Cu", 2.619, 0.302, 26.181], ["Cu", 0.186, 1.118, 26.181], ["Cu", 4.53, 1.933, 26.181], ["Cu", 2.096, 2.748, 26.181], ["Cu", 6.441, 3.564, 26.181], ["Cu", 4.007, 4.379, 26.181], ["Cu", 1.574, 5.195, 26.181], ["Cu", 5.918, 6.01, 26.181], ["Cu", 3.484, 6.825, 26.181], ["Cu", 1.051, 7.641, 26.181], ["Cu", 5.395, 8.456, 26.181], ["Cu", 2.961, 9.272, 26.181], ["Mo", 2.597, 0.995, 15.843], ["Mo", 4.481, 10.566, 15.58], ["Mo", 0.221, 9.979, 15.53], ["Mo", 2.0, 8.204, 15.76], ["Mo", 5.061, 7.854, 15.536], ["Mo", 6.586, 5.647, 15.558], ["Mo", 3.236, 5.686, 15.404], ["Mo", 4.495, 3.223, 15.797], ["Mo", 1.646, 3.508, 15.492], ["Mo", 6.603, 1.489, 15.432], ["Mo", 0.456, 8.2, 13.272], ["Mo", 2.996, 7.376, 13.198], ["Mo", 5.384, 6.246, 13.132], ["Mo", 1.211, 5.168, 13.139], ["Mo", 3.564, 4.102, 13.115], ["Mo", 6.134, 3.24, 13.281], ["Mo", 1.809, 2.019, 13.242], ["Mo", 4.332, 1.1, 13.351], ["Mo", 6.492, 11.39, 13.067], ["Mo", 2.331, 10.369, 13.355], ["Mo", 4.911, 9.343, 13.118], ["Mo", 0.826, 6.747, 10.955], ["Mo", 3.3, 5.701, 10.941], ["Mo", 5.785, 4.668, 10.945], ["Mo", 1.473, 3.608, 10.93], ["Mo", 3.972, 2.579, 10.98], ["Mo", 6.437, 1.576, 10.979], ["Mo", 2.152, 0.509, 10.985], ["Mo", 4.412, 10.907, 10.958], ["Mo", 0.19, 9.851, 10.957], ["Mo", 2.636, 8.834, 10.972], ["Mo", 5.118, 7.792, 10.923], ["Cu", 1.451, 9.194, 18.018], ["Cu", 6.548, 7.475, 17.713], ["Cu", 2.149, 6.65, 17.889], ["Cu", 5.764, 9.877, 17.855], ["Cu", 3.29, 10.781, 17.923], ["Cu", 1.056, 0.124, 17.814], ["Cu", 5.423, 0.919, 17.809], ["Cu", 3.174, 1.913, 18.13], ["Cu", 0.8, 2.518, 17.883], ["Cu", 5.246, 3.444, 18.158], ["Cu", 2.831, 4.278, 17.816], ["Cu", 0.382, 4.964, 17.982], ["Cu", 4.66, 5.94, 17.708], ["Cu", 3.883, 8.352, 17.859], ["Cu", 2.987, 9.366, 20.007], ["Cu", 0.506, 10.208, 20.011], ["Cu", 4.871, 10.997, 19.946], ["Cu", 2.599, 0.41, 19.999], ["Cu", 0.193, 1.227, 19.95], ["Cu", 4.608, 2.034, 20.074], ["Cu", 2.136, 2.897, 20.054], ["Cu", 6.577, 3.681, 20.107], ["Cu", 4.081, 4.507, 20.002], ["Cu", 1.688, 5.309, 20.01], ["Cu", 5.996, 6.105, 19.904], ["Cu", 3.567, 6.924, 19.946], ["Cu", 1.101, 7.73, 19.972], ["Cu", 5.444, 8.53, 19.932], ["Cu", 4.449, 9.606, 22.039], ["Cu", 1.995, 10.424, 22.059], ["Cu", 6.333, 11.254, 22.052], ["Cu", 4.088, 0.631, 22.057], ["Cu", 1.653, 1.463, 22.057], ["Cu", 6.025, 2.276, 22.09], ["Cu", 3.585, 3.096, 22.077], ["Cu", 1.169, 3.925, 22.116], ["Cu", 5.494, 4.734, 22.065], ["Cu", 3.072, 5.551, 22.063], ["Cu", 0.62, 6.355, 22.041], ["Cu", 4.977, 7.163, 22.028], ["Cu", 2.539, 7.976, 22.051], ["Cu", 0.094, 8.794, 22.045], ["C", 4.591, 1.199, 15.594], ["C", 1.303, 0.22, 14.542], ["C", 6.539, 3.509, 16.397], ["C", 1.449, 6.64, 14.601], ["C", 3.452, 8.999, 14.599], ["C", 5.034, 4.735, 14.512]]}, "run_times": ["r²SCAN relaxation of a bulk crystal, in our DFT code, 2 runs (1 atoms): 4 to 5 s each on 8 vCPUs (AMD EPYC).", "r²SCAN relaxation of the bulk crystals on their common plane lattice, in our DFT code (1 atoms): 39 s on 16 vCPUs (AMD EPYC).", "search for the stack's forms with the learned potentials PET-MAD-XS and PET-MAD, 10 runs (129 to 131 atoms): 1,794 to 5,803 s each on 16 vCPUs (AMD EPYC).", "r²SCAN relaxation of the stack, in our DFT code, 12 runs (129 to 131 atoms): 813 to 2,612 s each on 16 vCPUs (AMD EPYC, AMD EPYC 9755, Intel Xeon, Intel Xeon 6975P-C, Intel Xeon Platinum 8488C).", "r²SCAN single point of a strained bulk crystal, in our DFT code, 2 runs (1 atoms): 55 to 69 s each on 16 vCPUs (AMD EPYC 9755, Intel Xeon 6975P-C).", "r²SCAN single point, in our DFT code, 3 runs (130 to 131 atoms): 63 to 78 s each on one H100.", "search for the weakest cut with the learned potentials PET-MAD-XS and PET-MAD, 2 runs (130 atoms): 307 to 567 s each on 16 vCPUs (AMD EPYC, Intel Xeon).", "r²SCAN relaxation of one of the parted halves, in our DFT code, 6 runs (60 to 70 atoms): 168 to 246 s each on 16 vCPUs (AMD EPYC 9755, Intel Xeon 6975P-C, Intel Xeon Platinum 8488C).", "r²SCAN single point, in our DFT code, 2 runs (60 to 70 atoms): 1,182 to 1,505 s each on 16 vCPUs (Intel Xeon).", "PBEsol relaxation of a bulk crystal, in our DFT code, 2 runs (1 atoms): 5 to 6 s each on 8 vCPUs (AMD EPYC).", "PBEsol single point, in our DFT code, 2 runs (60 to 70 atoms): 247 to 840 s each on 16 vCPUs (AMD EPYC, Intel Xeon).", "RPBE relaxation of a bulk crystal, in our DFT code, 2 runs (1 atoms): 5 to 6 s each on 8 vCPUs (AMD EPYC).", "RPBE single point, in our DFT code, 2 runs (60 to 70 atoms): 305 to 327 s each on 16 vCPUs (AMD EPYC).", "PBEsol single point, in our DFT code (130 atoms): 45 s on one H100.", "RPBE single point, in our DFT code (130 atoms): 54 s on one H100.", "r²SCAN transmission in our DFT code, 3 runs (255 to 256 atoms): 116 to 148 s each on one H100.", "PBEsol transmission in our DFT code (255 atoms): 122 s on one H100.", "LAK transmission in our DFT code (255 atoms): 207 s on one H100."]}